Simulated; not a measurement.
{"formula": "RbNaPuO3", "space_group": "P2_1/m", "property": "effective masses", "method": {"name": "r²SCAN without spin–orbit coupling or phonons, as the bare bands' conductivity masses, averaged over each edge's carriers at 300 K", "program": "The DFT code and BoltzTraP2 26.3.1"}, "notes": ["A carrier's mass is the harmonic mean over directions.", "The distance to the next band is the least at one k-point, among the states within 0.1 eV of the edge.", "The masses are averaged over magnetic domains.", "The moments are held in their order, which a real crystal may have lost at 300 K. Another order, even of nearly the same energy, can halve or double a heavy mass.", "Values are capped at 50 mₑ. A heavier mass is only rough, and the interpolation's noise can make it far too light.", "In reality an actinide's 5f bands are much changed by spin–orbit coupling and by correlation, which are left out, so the figures for any edge that is made of them are only a rough guide.", "The remaining notes are on the crystal's structure and ground state.", "A partly filled 5f shell has several states in r²SCAN, and a calculation can end in one that is up to 0.1 eV per atom above the lowest, with another gap and another ranking of the magnetic orders.", "r²SCAN puts the filled 5f levels of plutonium too high and the empty ones too low, so the real gap may be much wider than r²SCAN's, as it was by 1.5 to 2 eV in our tests of three dioxides.", "With spin–orbit coupling a gap in r²SCAN is usually too narrow, so it needn't be nearer the real one than the gap without.", "r²SCAN can choose the wrong magnetic order, or give one to a crystal that really has none."], "caution": "Some of these results are doubtful; see the notes after them.", "values": {"electron_mass_mₑ": 38, "electron_masses_by_direction_mₑ": {"along b": 16, "at 2° from c": "over 50", "at 2° from the normal to the bc plane": "over 50"}, "electron_density_of_states_mass_mₑ": 15, "effective_density_of_conduction_states_at_300_K_per_cm3": 1.5e+21, "distance_to_the_next_conduction_band_of_its_spin_eV": 0.17, "hole_mass_mₑ": "over 50", "hole_masses_by_direction_mₑ": {"at 22° from [10−1]": 29, "at 11° from [101]": "over 50", "along b": "over 50"}, "hole_density_of_states_mass_mₑ": 18, "effective_density_of_valence_states_at_300_K_per_cm3": 1.9e+21, "distance_to_the_next_valence_band_of_its_spin_eV": 0.07}, "structure": {"cell": {"a": 7.059, "b": 3.517, "c": 8.54, "beta": 93.57}, "sites": [["Rb", "2e", 0.0605, 0.25, 0.3146], ["Na", "2e", 0.6906, 0.25, 0.02], ["Pu", "2e", 0.4415, 0.25, 0.6751], ["O", "2e", 0.2108, 0.25, 0.81], ["O", "2e", 0.4264, 0.25, 0.1876], ["O", "2e", 0.6665, 0.25, 0.4872]], "relaxed_in": "r²SCAN", "starting_structure": "a calculated one from the Alexandria database"}, "ground_state": {"method": "r²SCAN", "program": "dft", "energy_above_hull_meV_per_atom": 41, "magnetic_order": "antiferromagnetic"}, "notes_on_the_results": {"notes": ["Electrons: 15.8 mₑ along b, 72 at 2° from c and 960 at 2° from the normal to the bc plane, with a harmonic mean of 38.4. Their density-of-states mass, with all bands and valleys, is 15.4 mₑ. At the edge's own wavevector, the next band of its spin lies 0.22 eV higher. Among the states within 0.1 eV of the edge, that vertical distance falls to about 0.17 eV.", "Holes: 29.0 mₑ at 22° from [10−1], 120 at 11° from [101] and 150 along b, with a harmonic mean of 61. Their density-of-states mass, with all bands and valleys, is 18.1 mₑ. At the edge's own wavevector, the next band of its spin lies 0.11 eV lower. Among the states within 0.1 eV of the edge, that vertical distance falls to about 0.07 eV.", "The gap of these bands, 1.27 eV, is well under HSE06's, 3.18, so their edges may be other states than the real ones, or have other shapes.", "The magnetic cell is twice as large as the crystal's primitive cell. That folds the bands, so the next band can be the same one, brought from another wavevector.", "The remaining notes are on the crystal's structure and ground state.", "The ground state's moments on plutonium are the spins alone, without the orbital moments that spin–orbit coupling brings. The real moments on plutonium, and their order, may be quite different, or they may vanish."], "on_the_method": {"known_error": "We have no test on magnets or on bands as narrow as its electrons' and holes', whose masses depend strongly on the functional, and whose real carriers often hop as small polarons."}}, "run_times": {"this_property": ["r²SCAN single point with band energies, 4 runs (24 atoms, 96 k-points, spin-polarised): from 88 s (bands at 47 k-points) to 4.2 min (bands at 320 k-points) on 16 vCPUs (Intel Xeon), summing to 11 min.", "BoltzTraP2, band interpolation and Boltzmann transport (24 atoms, 24 bands, 68 irreducible k-points): 8 s on 4 vCPUs (AMD EPYC).", "Together these used 3.1 vCPU-hours."]}}